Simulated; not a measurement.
{"formula": "VOF2", "space_group": "Cc", "property": "band gap", "method": {"name": "HSE06, without phonons or spin–orbit coupling", "program": "dft", "known_error": "In our tests on seven magnetic oxides of Ti or V, HSE06's gap was 0.9 to 2.2 eV wider than the measured one."}, "notes": ["The least direct gap is taken within one spin.", "HSE06's band edges were sought on its k-mesh, at points where the ground state's bands lie at or near their edges, and where its own levels pointed to a narrower gap. So a place that symmetry doesn't fix is usually taken from those bands, and is only rough.", "Excitations within a partly filled d shell can absorb light far below this gap.", "Coordinates of k are in the reciprocal axes of the conventional cell.", "The remaining notes are on the crystal's structure and ground state.", "r²SCAN+U can choose the wrong magnetic order, or give one to a crystal that really has none.", "A U can give moments to a compound with one d electron that really has none, as it does the metal SrVO₃, and VO₂, whose ions really pair."], "values": {"band_gap_eV": 3.25, "gap_type": "indirect, but nearly direct", "valence_top_at": "zone-boundary point k = (1, 0, 0)", "conduction_bottom_at": "near k = (0.33, 0.17, −0.33)", "least_direct_gap_eV": 3.27, "least_direct_gap_at": "near k = (0.88, 0.12, 0.13)", "sizes_of_the_largest_moments_within_atomic_spheres_μB": {"V": 0.79, "O": 0.13}}, "structure": {"cell": {"a": 8.857, "b": 5.093, "c": 13.178, "beta": 90.46}, "sites": [["V", "4a", 0, 0.0117, 0], ["V", "4a", 0.1656, 0.4723, 0.1649], ["V", "4a", 0.3226, 0.0318, 0.8339], ["O", "4a", 0.1082, 0.2008, 0.0706], ["O", "4a", 0.2728, 0.2981, 0.2377], ["O", "4a", 0.3578, 0.2769, 0.9088], ["F", "4a", 0.0206, 0.301, 0.5765], ["F", "4a", 0.1541, 0.1151, 0.4084], ["F", "4a", 0.1819, 0.199, 0.7412], ["F", "4a", 0.3145, 0.4002, 0.5702], ["F", "4a", 0.4539, 0.2227, 0.3982], ["F", "4a", 0.4773, 0.0978, 0.7353]], "relaxed_in": "r²SCAN+U (U = 1 eV on V)", "starting_structure": "a calculated one from the Materials Project"}, "ground_state": {"method": "r²SCAN+U", "program": "dft", "energy_above_hull_meV_per_atom": 19, "band_gap_eV": 1.7, "magnetic_order": "ferrimagnetic"}, "notes_on_the_results": {"notes": ["Both edges belong to the majority spin.", "The remaining notes are on the crystal's structure and ground state.", "The crystal lies 19 meV per atom above another structure of this formula, one from our own calculations in space group Cc too but with its atoms arranged differently."]}, "run_times": {"this_property": ["HSE06 single point with band energies (24 atoms, 30 k-points, bands at 7 k-points, spin-polarised): 91 s on 16 vCPUs (AMD EPYC)."]}}